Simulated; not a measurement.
{"formula": "NaMnZrS3", "space_group": "Cmcm", "property": "relaxed structure and formation energy", "method": {"name": "r²SCAN", "program": "dft", "known_error": "On magnetic metals in our tests, it missed measured formation enthalpies by 0.08 eV per atom and volumes by 2% on average. Its competing phases and elements may have used any of our builds. Put on one zero, their energies agreed within 0.13 meV per atom in nine of ten, but about one magnetic run in fifty ended in another state."}, "notes": ["A learned potential took the relaxation's first steps, and DFT finished it. No distortion of lower symmetry was looked for, except any that an order of spins or orbitals brings, so the crystal may be unstable against one.", "The hull is built from a list of measured and predicted phases of these elements, in the same method. Most of those were relaxed by a learned potential and then loosely by DFT, which in a few left the potential's cell as it was.", "In our tests the cohesive energies of 22 transition metals missed by 0.4 eV per atom on average, and a compound carries its elements' errors in proportion.", "The states at the Fermi level are averaged over about 0.1 eV.", "A label such as S1 counts that element's sites, in the structure's order.", "The formation energy is relative to bcc Na, antiferromagnetic δ-Mn (lower in r²SCAN than its usual form), ω-Zr (lower in r²SCAN than its usual form) and orthorhombic S₈.", "Our list of phases has no other structure of this formula, so none was compared.", "Without a U, r²SCAN can turn an insulating sulfide or selenide with moments into a metal, as r²SCAN did GaV₄S₈ in our tests, though most such metals had no gap in HSE06 either.", "r²SCAN can give a metal moments that are too large, or that the real one lacks, and can choose the wrong order."], "caution": "Some of these results are doubtful; see the notes after them.", "values": {"formation_energy_eV_per_atom": -1.466, "energy_above_hull_meV_per_atom": 76, "cohesive_energy_eV_per_atom": 4.61, "band_gap_eV": 0.0, "states_at_fermi_level_per_eV_per_atom": 0.24, "unenhanced_sommerfeld_coefficient_mJ_per_K2_per_mol_of_atoms": 0.56, "density_g_per_cm3": 3.59, "volume_Å3_per_atom": 20.48, "magnetic_order": "ferromagnetic", "kind_of_order_is_decided_in_this_method": false, "net_moment_μB_per_formula_unit": 4.0, "dimensions_of_bonding": 3, "is_polar": false, "nearest_neighbours_Å": {"Mn–S": 2.31, "Zr–S": 2.62, "Na–S": 2.91}, "neighbours": {"Na": "8 S (2 at 2.91, 4 at 3.15 and 2 at 3.38 Å)", "Mn": "4 S (2 at 2.31 and 2 at 2.37 Å) and 4 Zr at 3.15 Å [MnS₄ tetrahedron, angles 105 to 113°]", "Zr": "6 S (4 at 2.62 and 2 at 2.67 Å) and 4 Mn at 3.15 Å [ZrS₆ octahedron]", "S1": "2 Mn at 2.37 Å (105° apart), 2 Zr at 2.67 Å and 2 Na at 2.91 Å", "S2": "1 Mn at 2.31 Å, 2 Zr at 2.62 Å and 3 Na (2 at 3.15 and 1 at 3.38 Å)"}, "shortest_distances_of_other_pairs_Å": {"Na–Mn": 3.46, "Na–Na": 3.77, "Mn–Mn": 3.77, "Zr–Zr": 3.77}, "lowest_mixture_of_other_formulas": [{"formula": "Na2ZrS3", "space_group": "C2/m", "share_of_atoms": 0.5, "formation_energy_eV_per_atom": -1.718, "structure_is_from": "the Materials Project"}, {"formula": "MnS", "space_group": "F-43m", "share_of_atoms": 0.333, "formation_energy_eV_per_atom": -1.12, "structure_is_from": "the Materials Project"}, {"formula": "ZrS", "space_group": "P-6m2", "share_of_atoms": 0.167, "formation_energy_eV_per_atom": -1.859, "structure_is_by_analogy": true}], "energy_above_that_mixture_meV_per_atom": 76}, "structure": {"cell": {"a": 3.768, "b": 13.127, "c": 9.939}, "sites": [["Na", "4c", 0, 0.256, 0.25], ["Mn", "4c", 0, 0.5349, 0.25], ["Zr", "4a", 0, 0, 0], ["S", "4c", 0, 0.9254, 0.25], ["S", "8f", 0, 0.368, 0.5563]], "relaxed_in": "r²SCAN", "before_relaxation": {"source": "a calculated one from the Alexandria database", "space_group": "Cmcm", "cell": {"a": 3.747, "b": 13.247, "c": 9.895}, "sites": [["Na", "4c", 0, 0.2526, 0.25], ["Mn", "4c", 0, 0.5333, 0.25], ["Zr", "4a", 0, 0, 0], ["S", "4c", 0, 0.9243, 0.25], ["S", "8f", 0, 0.3683, 0.558]]}}, "notes_on_the_results": {"notes": ["Through its 8 S, Na shares faces with 2 Na, edges with 4 Na, 3 Mn and 6 Zr, and corners with 4 Mn and 4 Zr. Through its 4 S, Mn shares edges with 3 Na and 4 Zr, and corners with 4 Na and 2 Mn (Mn–S–Mn 105°). Through its 6 S, Zr shares edges with 6 Na, 4 Mn and 2 Zr, and corners with 4 Na and 2 Zr (Zr–S–Zr 137°).", "The MnS in the mixture lies 45 meV per atom below its usual form, which is in space group Fm-3m (COD 9008675).", "The magnetic order is undecided, since the lowest states are too close to rank with confidence.", "Its electrons could fill whole bands, but these overlap the next by at least 0.74 eV."]}, "run_times": {"relaxation_and_ground_state": ["The learned potential PET-OMat, first guess at the structure, which DFT may not use (12 atoms): 10 s on 4 vCPUs (AMD EPYC).", "r²SCAN single point, 4 runs (12 atoms, spin-polarised): from 16 s (48 k-points) to 45 s (144 k-points, light settings) on 4 vCPUs (Intel Xeon), summing to 1.9 min.", "r²SCAN single point, 12 runs (spin-polarised): from 9 s (12 atoms, 192 k-points, light settings) to 37 s (48 atoms, 48 k-points, light settings) on 16 vCPUs, summing to 4.2 min.", "r²SCAN relaxation (12 atoms, 160 k-points, spin-polarised, 7 steps): 30 s on 16 vCPUs (Intel Xeon).", "r²SCAN single point with band energies, 5 runs (12 atoms, 432 k-points, spin-polarised): from 15 s (bands at 24 k-points) to 38 s (bands at 168 k-points) on 16 vCPUs, summing to 1.8 min.", "Together these used 1.9 vCPU-hours."]}}